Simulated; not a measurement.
{"formula": "FeCo14Zn", "space_group": "Amm2", "property": "magnetic ground state among collinear orders", "method": {"name": "r²SCAN", "program": "dft", "known_error": "On metals of V to Ni other than oxides and halides in our tests, it told rightly whether a magnet has a net moment or is an antiferromagnet in 82 of 96, made strong magnets' net moments 14% too large on average, and gave moments to 13 of 22 that have no magnetic order. Its competing phases and elements may have used any of our builds. Put on one zero, their energies agreed within 0.13 meV per atom in nine of ten, but about one magnetic run in fifty ended in another state."}, "notes": ["The moments are spins alone, and a site's is that within a sphere whose radius is about 0.4 of its atom's shortest bond.", "A label such as Co1 counts that element's sites, in the structure's order.", "Moments that are too large can reverse the polarisation's sign, as they do in iron.", "r²SCAN puts the magnetic metals Cr, Fe and Co too low in energy beside many of their compounds, so one that has been made can seem unstable, most of all where that element is among its competing phases.", "In our tests r²SCAN made most magnetic metals' net moments too large, a few by over half. A weak moment can be several times too large, and even a large one may not be real."], "caution": "Some of these results are doubtful; see the notes after them.", "structure": {"cell": {"a": 8.133, "b": 4.99, "c": 8.632}, "sites": [["Fe", "2a", 0, 0, 0], ["Co", "2b", 0.5, 0, 0.1701], ["Co", "2b", 0.5, 0, 0.6713], ["Co", "4c", 0.256, 0, 0.8364], ["Co", "4c", 0.2492, 0, 0.3351], ["Co", "4d", 0, 0.2456, 0.2512], ["Co", "4e", 0.5, 0.247, 0.9193], ["Co", "8f", 0.2558, 0.2523, 0.0879], ["Zn", "2a", 0, 0, 0.5049]], "relaxed_in": "r²SCAN", "starting_structure": "a calculated one from the Alexandria database"}, "values": {"magnetic_order": "ferromagnetic", "kind_of_order_is_decided_in_this_method": true, "net_moment_μB_per_formula_unit": 27.71, "magnetisation_T": 1.84, "site_moments_μB": {"Fe": 2.95, "Co1": 1.92, "Co2": 1.92, "Co3": 1.92, "Co4": 1.9, "Co5": 1.89, "Co6": 1.94, "Co7": 1.89, "Zn": -0.06}, "spin_polarisation_at_fermi_level_percent": -66, "list_of_orders": [{"order": "parallel spins", "energy_meV_per_magnetic_atom": 0}, {"order": "Co opposed to Fe (spins opposed in none of the Co2–Co3 pairs at 2.44 Å, none of the Co6–Co7 pairs at 2.46 Å, none of the Co4–Co5 pairs at 2.48 Å, none of the Co4–Co7 pairs at 2.48 Å and all of the Co5–Fe pairs at 2.49 Å)", "energy_meV_per_magnetic_atom": 100}, {"order": "spins opposed in all of the Co2–Co3 pairs at 2.44 Å, none of the Co6–Co7 pairs at 2.46 Å, none of the Co4–Co5 pairs at 2.48 Å, none of the Co4–Co7 pairs at 2.48 Å and none of the Co5–Fe pairs at 2.49 Å", "energy_meV_per_magnetic_atom": 112}]}, "ground_state": {"method": "r²SCAN", "program": "dft", "energy_above_hull_meV_per_atom": 65}, "notes_on_the_results": {"notes": ["By their coarse meshes of k-points, the list's energies can be several meV off.", "The polarisation is averaged over about 0.1 eV, and is negative since it favours the minority spin.", "This is the lowest state found from 47 collinear starts. The list's distances and energies, per Fe or Co atom, are from rougher runs with fewer k-points, on the structure relaxed from parallel spins. With the two compared states relaxed and with the full k-points, the best other state lies 97 meV per Fe or Co atom higher. The list leaves out further states, from +122 up."]}}